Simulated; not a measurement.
{"formula": "Cs2RbTlBi2", "space_group": "Ibam", "property": "refractive index and optical absorption", "method": {"name": "r²SCAN+rVV10 by independent particles, moved to HSE06's gap, without excitons, local fields, phonons or spin–orbit coupling", "program": "dft", "known_error": "In our test on PbTe, whose gap spin–orbit coupling nearly closes, this method falsely made it a solar cell of 28% efficiency."}, "notes": ["If p, d or f levels of Tl and Bi form a band edge, spin–orbit coupling mixes them, which can shrink the spread between polarisations.", "The onsets share the error of HSE06's gap. In our tests on 56 compounds of Tl, Pb or Bi, HSE06 without spin–orbit coupling missed the measured gap by 0.5 eV on average, and was usually too wide.", "The remaining notes are on the crystal's structure and ground state.", "Without spin–orbit coupling, the gap in r²SCAN+rVV10 of a compound of Pb, Bi or Po can be far wider than the real one, as it is in PbTe and Bi₂Te₃.", "With spin–orbit coupling a gap in r²SCAN+rVV10 is usually too narrow, so it needn't be nearer the real one than the gap without."], "caution": "Some of these results are doubtful; see the notes after them.", "structure": {"cell": {"a": 8.48, "b": 16.813, "c": 7.89}, "sites": [["Cs", "8j", 0.2354, 0.3333, 0], ["Rb", "4a", 0, 0, 0.25], ["Tl", "4b", 0.5, 0, 0.25], ["Bi", "8j", 0.1948, 0.6004, 0]], "relaxed_in": "r²SCAN+rVV10", "starting_structure": "a calculated one from the Alexandria database"}, "values": {"refractive_index_at_long_wavelengths": 3.28, "electronic_permittivity": 10.7, "refractive_index_at_589_nm": 3.81, "refractive_index_at_589_nm_by_polarisation": {"along a": 3.41, "along b": 2.92, "along c": 4.83}, "birefringence_at_long_wavelengths": 0.269, "birefringence_at_589_nm": 1.915, "abbe_number": null, "onset_of_direct_absorption_at_1_per_μm_eV": 0.74, "onset_above_band_gap_eV": 0.16, "onset_of_direct_absorption_at_10_per_μm_eV": 1.18, "direct_absorption_at_589_nm_per_μm": 20, "efficiency_of_an_ideal_solar_cell_0.5_μm_thick_by_direct_absorption_percent": 16.7}, "ground_state": {"method": "r²SCAN+rVV10", "program": "dft", "energy_above_hull_meV_per_atom": 18, "magnetic_order": "none"}, "notes_on_the_results": {"notes": ["Spin–orbit coupling takes much of HSE06's gap, so this spectrum, which lacks it, may be far from the real one.", "Every transition is moved up by 0.19 eV, which makes the least direct gap 0.63 eV, as in HSE06. The band gap in HSE06 is 0.58 eV, and without phonons nothing is absorbed between the two.", "The transition across r²SCAN+rVV10's least direct gap, at Γ, is allowed: its Kane energy 2|p|²/m is 1.57 eV, as a mean over polarisations (4.7 along a, 0.00 along b and 0.00 along c). That is summed over the 2 transitions within about 0.03 eV of the lowest. Another strong transition lies only 0.12 eV higher, and isn't counted.", "Some polarisation reaches 1 per μm at 0.65 eV, and at 0.79 eV all of them do, a spread of 0.14 eV. By axis, it is first reached at 0.65 eV along a, 0.76 eV along b and 0.79 eV along c.", "Up to 8 eV, the mean ε₂, smoothed by 0.1 eV, has peaks of 8.6 at 1.6 eV, 11 at 2.4 eV and 12 at 3.1 eV.", "Light of 589 nm lies above the direct gap, so the index there is the real part of a complex one, which we haven't tested and which can change fast with the wavelength. The mean index rises by 0.0189 from 656 to 486 nm, for an Abbe number of 148.0, which doesn't count, since the crystal absorbs at or near those wavelengths.", "Sunlight (AM1.5G) offers 63.4 mA/cm² above the band gap of 0.58 eV, of which a film 500 nm thick on a mirror, with no reflection at its front, absorbs 58.5 by direct transitions. With only the radiative loss of a perfect absorber with that gap, a film's efficiency would be 16.7%.", "Spin–orbit coupling, which is left out, leaves little or no band gap, and may move the onsets too. A solar cell's efficiency could be far from this one.", "The remaining notes are on the crystal's structure and ground state.", "Spin–orbit coupling takes the ground state's density of states at the Fermi level from 0.00 to 0.03 per eV per atom."]}, "run_times": {"this_property": ["HSE06 single point with band energies (12 atoms, 32 k-points, bands at 6 k-points): 40 s on 32 vCPUs (Intel Xeon).", "r²SCAN+rVV10 single point with independent-particle optics (12 atoms, 72 k-points, 36-point k-mesh for the optics, 162 bands, k·p interpolation between the k-points): 2.2 min on 4 vCPUs (Intel Xeon).", "r²SCAN+rVV10 single point with independent-particle optics (12 atoms, 72 k-points, 1 k-point for the optics, 18 empty bands): 84 s on 4 vCPUs (Intel Xeon).", "Together these used 36 vCPU-minutes."]}}